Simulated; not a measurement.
{"formula": "CaNiGeN", "space_group": "P4/nmm", "property": "relaxed structure and formation energy", "method": {"name": "r²SCAN", "program": "dft", "known_error": "On compounds other than oxides and halides in our tests, it missed measured formation enthalpies by 0.06 eV per atom and volumes by 1.6% on average. Its competing phases and elements may have used any of our builds. Put on one zero, their energies agreed within 0.13 meV per atom in nine of ten, but about one magnetic run in fifty ended in another state."}, "notes": ["A learned potential took the relaxation's first steps, and DFT finished it. No distortion of lower symmetry was looked for, except any that an order of spins or orbitals brings, so the crystal may be unstable against one.", "The hull is built from a list of measured and predicted phases of these elements, in the same method. Most of those were relaxed by a learned potential and then loosely by DFT, which in a few left the potential's cell as it was.", "In our tests the cohesive energies of 22 transition metals missed by 0.4 eV per atom on average, and a compound carries its elements' errors in proportion.", "The states at the Fermi level are averaged over about 0.1 eV.", "Our list of phases has no other structure of this formula, so none was compared."], "structure": {"origin_choice": 2, "cell": {"a": 3.614, "c": 9.007}, "sites": [["Ca", "2c", 0.25, 0.25, 0.3708], ["Ni", "2a", 0.75, 0.25, 0], ["Ge", "2c", 0.25, 0.25, 0.8351], ["N", "2c", 0.25, 0.25, 0.6342]], "relaxed_in": "r²SCAN", "before_relaxation": {"source": "a calculated one, made by putting other elements into a structure from the Materials Project or the Crystallography Open Database and relaxing it with the learned potential PET-OMat", "space_group": "P4/nmm", "origin_choice": 2, "cell": {"a": 3.637, "c": 9.088}, "sites": [["Ca", "2c", 0.25, 0.25, 0.3699], ["Ni", "2a", 0.75, 0.25, 0], ["Ge", "2c", 0.25, 0.25, 0.8334], ["N", "2c", 0.25, 0.25, 0.6322]]}}, "values": {"formation_energy_eV_per_atom": -0.739, "energy_above_hull_meV_per_atom": 0, "cohesive_energy_eV_per_atom": 4.59, "band_gap_eV": 0.0, "states_at_fermi_level_per_eV_per_atom": 0.26, "unenhanced_sommerfeld_coefficient_mJ_per_K2_per_mol_of_atoms": 0.6, "density_g_per_cm3": 5.23, "volume_Å3_per_atom": 14.7, "magnetic_order": "none", "dimensions_of_bonding": 3, "is_polar": false, "nearest_neighbours_Å": {"Ge–N": 1.81, "Ni–Ge": 2.34, "Ca–N": 2.37}, "neighbours": {"Ca": "5 N (1 at 2.37 and 4 at 2.56 Å) and 4 Ge at 3.16 Å [CaN₅ square pyramid]", "Ni": "4 Ge at 2.34 Å and 4 Ni at 2.56 Å", "Ge": "1 N at 1.81 Å, 4 Ni at 2.34 Å and 4 Ca at 3.16 Å", "N": "1 Ge at 1.81 Å and 5 Ca (1 at 2.37 and 4 at 2.56 Å) [NGeCa₅ octahedron]"}, "shortest_distances_of_other_pairs_Å": {"Ca–Ca": 3.46, "Ge–Ge": 3.61, "Ca–Ni": 3.8}, "lowest_mixture_of_other_formulas": [{"formula": "Ca2GeN2", "space_group": "P4_2/mbc", "share_of_atoms": 0.469, "formation_energy_eV_per_atom": -0.97, "structure_is_from": "the Materials Project"}, {"formula": "CaNi5Ge3", "space_group": "Cmcm", "share_of_atoms": 0.281, "formation_energy_eV_per_atom": -0.425, "structure_is_from": "Alexandria"}, {"formula": "Ni3Ge", "space_group": "Pm-3m", "share_of_atoms": 0.125, "formation_energy_eV_per_atom": -0.244, "structure_is_from": "the Materials Project"}, {"formula": "CaGeN2", "space_group": "Pca2_1", "share_of_atoms": 0.125, "formation_energy_eV_per_atom": -0.807, "structure_is_from": "our own calculations"}], "energy_above_that_mixture_meV_per_atom": -33}, "notes_on_the_results": {"notes": ["Through its 5 N, Ca shares edges with 8 Ca, and corners with 4 Ca (Ca–N–Ca 178°). That count leaves out Ni and Ge.", "The formation energy is relative to fcc Ca, ferromagnetic fcc Ni, diamond Ge and N₂ molecules.", "The relaxed crystal is itself among the listed phases, one from Alexandria.", "No lower state came from starting with parallel spins.", "Its electrons could fill whole bands, but these overlap the next by at least 1.99 eV."]}, "run_times": {"relaxation_and_ground_state": ["r²SCAN single point, 5 runs (8 atoms): from 8 s (100 k-points, spin-polarised) to 16 s (726 k-points) on 4 vCPUs (AMD EPYC), summing to 57 s.", "r²SCAN relaxation (8 atoms, 300 k-points, 5 steps): 19 s on 4 vCPUs (AMD EPYC).", "r²SCAN relaxation (8 atoms, 726 k-points, 5 steps): 10 s on 16 vCPUs (AMD EPYC).", "r²SCAN single point with band energies (8 atoms, 384 k-points, bands at 178 k-points): 23 s on 4 vCPUs (AMD EPYC).", "Together these used 9.3 vCPU-minutes."]}}